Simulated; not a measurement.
{"subject": "Segregation of N as an interstitial to the Σ11 (113)[1-10] symmetric tilt boundary of NiSi2 (fluorite)", "series": ["Guests as interstitials at the Σ11 (113)[1-10] symmetric tilt boundary of NiSi2 (fluorite), in which the guest changes", "N as an interstitial at the grain boundaries of NiSi2 (fluorite), in which the boundary changes"], "method": "Plane-wave PAW r²SCAN, at a cutoff of 510 eV, with no spin–orbit coupling, zero-point energy or entropy. The periodic cell has 126 sites and one guest for every 0.72 nm² of the boundary, 8.5 Å from its images. Its size is fixed, and its second boundary, whose atoms are held, is 11.7 Å away. The learned potential PET-MAD proposed forms at the boundary from 62 starts. r²SCAN relaxed 7 of those forms, mostly the likeliest to be lowest. The perfect crystal, in a cell of 96 sites, was searched likewise. One of the forms at the boundary came instead from our search for this guest's hops. Throughout, the perfect crystal included, the guest is an added atom. It may prefer another sort of site, which isn't compared here. A guest beside a vacancy wasn't tried, and a large one may lie lower there. Relaxations ran to 0.015 eV/Å, looser than the program's default, on 5 k-points with a Gaussian smearing of 0.25 eV. Each energy is a single point on 35 k-points, at a smearing of 0.15 eV, with a search for lower electronic states, extrapolated to no smearing. In those the program solves a few k-points and interpolates to the rest, which isn't its default, and the search's trials take a coarser mesh. The other cells' meshes are about as dense. The other methods are such single points on r²SCAN's lowest structures, scaled to their own volume of NiSi2: PBEsol (480 eV, lengths × 1.0007) and RPBE (480 eV, lengths × 1.0174). Neighbours are an element's atoms up to 1.25 times as far as its nearest. A Bader charge is left out where the program warned that the basins are ill-defined. A segregation energy is a form's energy less that of the guest's lowest form in the perfect crystal, so a negative one means that the boundary binds it. Whether the guest would dissolve or precipitate isn't tested.", "known_errors": "In our tests on 6 cases in conducting compounds, twice the area moved the lowest segregation energy by 0.03 eV on average (3% of the mean size, and at most 0.05 eV), and the change in the work of separation by 0.02 eV on average (2% of the mean size, and at most 0.03 eV). Harder searches on other potentials found a form over 0.05 eV lower, in the bulk or at the boundary, in 1 of 20 random cases, and on the faces in 1 of 20. The wider cells were of NiAl, RuAl and TiN, the searches were in those, ZrN and TaN, and neither had a silicide or an antisite. An added guest in a conducting compound has many forms. ", "lab_check": "Too few measurements could be compared to pass or fail our segregation energies in conducting compounds. Against the only one, a loosely measured free energy in NiAl, r²SCAN bound the guest too strongly, by 438% of the measured size.", "clean_boundary": {"method": "r²SCAN", "crystal": "fluorite", "sigma": 11, "disorientation_deg": 50.48, "energy_J_m2": 0.734, "excess_volume_A": 0.31, "work_of_separation_J_m2": 2.15, "roomiest_hole_radius_A": 2.31, "roomiest_hole_radius_in_the_bulk_A": 2.33, "repeat_in_coincidence_cells": 1, "found_by": "A search of 2,707 trials on interatomic potentials, ranked by the learned PET-MAD, varied the grains' slide, the boundary's number of atoms and its repeat, at the crystal's composition. r²SCAN relaxed the lowest candidates, and this is the lowest of those that ended soundly, or the simplest that ties with it."}, "doubts": ["Some of these results are doubtful; see the notes after them."], "in_the_perfect_crystal": [{"form": "interstitial", "r²SCAN": {"nearest_site_of_the_clean_cell_A": 1.4, "guest_to_neighbours_A": {"Si": [1.67, 1.67], "Ni": [1.85]}, "guest_Voronoi_volume_A3": 11.2, "largest_move_of_the_host_A": 0.4, "guest_Bader_charge_e": -2.08}}, {"form": "interstitial", "r²SCAN": {"nearest_site_of_the_clean_cell_A": 1.32, "guest_to_neighbours_A": {"Si": [1.72, 1.78, 1.92], "Ni": [1.91]}, "guest_Voronoi_volume_A3": 9.9, "largest_move_of_the_host_A": 0.5, "guest_Bader_charge_e": -2.23, "above_the_lowest_eV": 0.18}}], "at_the_boundary": [{"form": "interstitial, on the plane", "such_places_per_nm2": 4.16, "r²SCAN": {"nearest_site_of_the_clean_cell_A": 1.22, "guest_to_neighbours_A": {"Si": [1.71, 1.74, 1.74]}, "guest_Voronoi_volume_A3": 11.8, "largest_move_of_the_host_A": 1.15, "guest_Bader_charge_e": -2.35, "segregation_energy_eV": -1.83}}, {"form": "interstitial, 0.3 Å from the plane", "such_places_per_nm2": 4.16, "r²SCAN": {"nearest_site_of_the_clean_cell_A": 1.1, "guest_to_neighbours_A": {"Si": [1.77, 1.79, 1.81], "Ni": [2.16]}, "guest_Voronoi_volume_A3": 11.2, "largest_move_of_the_host_A": 0.99, "guest_Bader_charge_e": -2.25, "segregation_energy_eV": -1.74}}, {"form": "interstitial, on the plane", "such_places_per_nm2": 4.16, "r²SCAN": {"nearest_site_of_the_clean_cell_A": 1.3, "guest_to_neighbours_A": {"Si": [1.82, 1.82, 1.82], "Ni": [1.93]}, "guest_Voronoi_volume_A3": 10.1, "largest_move_of_the_host_A": 0.63, "segregation_energy_eV": -1.45}}, {"form": "interstitial, 0.8 Å from the plane", "such_places_per_nm2": 8.31, "r²SCAN": {"nearest_site_of_the_clean_cell_A": 1.47, "guest_to_neighbours_A": {"Si": [1.77, 1.79, 1.85], "Ni": [1.95]}, "guest_Voronoi_volume_A3": 10.6, "largest_move_of_the_host_A": 0.47, "guest_Bader_charge_e": -2.26, "segregation_energy_eV": -1.17}}, {"form": "interstitial, 0.8 Å from the plane", "such_places_per_nm2": 8.31, "r²SCAN": {"nearest_site_of_the_clean_cell_A": 1.38, "guest_to_neighbours_A": {"Si": [1.74, 1.74, 1.94], "Ni": [2.03]}, "guest_Voronoi_volume_A3": 11.2, "largest_move_of_the_host_A": 0.43, "guest_Bader_charge_e": -2.18, "segregation_energy_eV": -1.04}}, {"form": "near a site of Ni, whose atom it has pushed into a hole, 2.3 Å from the plane", "such_places_per_nm2": 8.31, "r²SCAN": {"site_without_the_guest": {"neighbours": "7 Si at a mean 2.31 Å", "Voronoi_volume_A3": 11.8}, "guest_to_the_pushed_atom_A": 2.16, "guest_off_that_site_A": 0.94, "guest_to_neighbours_A": {"Si": [1.79, 1.81, 1.88], "Ni": [2.16]}, "guest_Voronoi_volume_A3": 11.0, "largest_move_of_the_host_but_for_the_pushed_atom_A": 0.82, "guest_Bader_charge_e": -2.25, "segregation_energy_eV": -1.0}}], "lowest_form": {"segregation_energy_eV": {"r²SCAN": -1.83, "PBEsol": -1.7, "RPBE": -1.65}, "agreement": "The methods agree on the sign. In r²SCAN, PBEsol and RPBE the boundary binds the guest. They span 0.18 eV, or 10% of the largest."}, "cohesion": {"method": "The cell is parted at the weakest cut that was found for the clean boundary (others may be as weak) by 13 Å of vacuum, with a dipole correction, and relaxed. The change in the work of separation is the guest's energy on the faces less that in its lowest form at the boundary (Rice and Wang's measure), so a positive one strengthens it and a negative one embrittles it. This is ideal brittle parting, with no plasticity, and it matters only as far as the guest gathers there. r²SCAN relaxed 2 of the potential's forms on the faces.", "lab_check": "Too few measurements could be compared to pass or fail our changes to cohesion in conducting compounds. r²SCAN had the right sign for 0 of 2 guests that mechanical tests find to strengthen NiAl's boundaries, or for 2 of 2 with the guest left where the cut finds it. No other compound was checked.", "with_the_guest_in_its_lowest_form_on_or_just_under_either_face": {"form": "added, 0.4 Å beyond the outermost plane of a face that ends in Ni and Si", "r²SCAN": {"guest_to_neighbours_A": {"Si": [1.76, 1.78, 1.79]}, "largest_move_of_the_host_A": 0.45, "guest_Bader_charge_e": -2.32, "change_in_work_function_eV": -0.04, "segregation_energy_eV": -2.38}, "change_in_work_of_separation_eV_per_guest": {"r²SCAN": -0.54, "PBEsol": -0.62, "RPBE": -0.58}, "at_this_coverage": {"r²SCAN": {"J_m2": -0.12, "percent_of_the_clean_work": -5.6}}, "agreement": "The methods agree on the sign. In r²SCAN, PBEsol and RPBE it lowers the work of separation of the boundary. They span 0.08 eV, or 13% of the largest."}, "with_the_guest_left_where_that_cut_finds_it": {"form": "added, 0.3 Å beyond the outermost plane of a face that ends in Ni and Si", "r²SCAN": {"guest_to_neighbours_A": {"Si": [1.75, 1.79, 1.8]}, "largest_move_of_the_host_A": 0.39, "guest_Bader_charge_e": -2.31, "change_in_work_function_eV": -0.03, "segregation_energy_eV": -2.27}, "change_in_work_of_separation_eV_per_guest": {"r²SCAN": -0.43, "PBEsol": -0.52, "RPBE": -0.48}, "at_this_coverage": {"r²SCAN": {"J_m2": -0.1, "percent_of_the_clean_work": -4.4}}, "agreement": "The methods agree on the sign. In r²SCAN, PBEsol and RPBE it lowers the work of this parting, which isn't the easiest. They span 0.09 eV, or 17% of the largest."}}, "structure": {"about": "The lowest form at the boundary, relaxed in r²SCAN, in Å, from the guest outwards. The boundary is normal to z.", "cell": [[5.713, -6.316, 0.0], [5.713, 6.316, 0.0], [0.0, 0.0, 23.364]], "atoms": "N 0.00 0.00 0.00; Si 1.64 0.51 -0.01; Si -1.68 0.45 -0.06; Si 0.05 -1.44 -0.97; Ni -2.02 -0.69 1.90; Ni -1.82 -0.72 -2.10; Ni 2.10 -0.68 1.91; Ni 2.07 -0.76 -1.96; Si 0.06 -0.19 2.96; Si 0.14 -0.18 -3.17; Si -1.87 1.68 2.08; Si -1.81 1.65 -2.18; Si 2.01 1.68 2.09; Ni -1.84 2.82 -0.04; Si 2.00 1.64 -2.16; Ni 1.95 2.80 -0.04; Ni 0.03 -3.59 -0.10; Si 0.05 3.37 1.29; Si 0.07 3.38 -1.39; Si 3.49 -1.17 0.03; Si -1.82 -2.94 1.27; Si 1.91 -2.94 1.29; Si -1.92 -2.97 -1.37; Si 2.01 -3.04 -1.35; Ni 0.07 2.16 3.30; Ni 0.11 2.13 -3.42; Si -3.83 -1.23 0.42; Si -1.83 -1.86 3.83; Si 1.99 -1.84 3.84; Si -1.83 -1.91 -3.99; Si 2.05 -1.87 -3.95; Si -3.68 -0.15 -3.20; Si -3.75 -0.11 3.14; Si 3.94 -0.16 3.05; Si 3.97 -0.21 -3.10; Si 0.07 -4.68 2.05; Si 0.12 -4.73 -2.16; Ni 0.07 -1.32 5.08; Ni 0.12 -1.35 -5.18; Si 0.09 0.98 5.30; Si 5.48 0.24 -0.05; Ni -3.70 2.21 -3.41; Si 0.11 0.96 -5.44; Ni -1.81 -4.12 3.31; Si -1.82 2.74 4.54; Ni 1.97 -4.10 3.32; Si 1.99 2.72 4.54; Si -1.78 2.72 -4.64; Ni -1.80 -4.17 -3.39; Si 2.01 2.71 -4.64; Si 0.08 -3.57 4.54; Si 0.10 -3.60 -4.62; Si 0.09 4.42 3.87; Si 0.13 4.41 -3.93; Ni 0.19 5.61 1.97; Ni 0.23 5.60 -2.04; Ni -3.73 -1.34 5.14; Ni -3.71 -1.36 -5.25; Ni 3.90 -1.33 5.12; Si -3.72 1.00 5.35; Si -1.82 -0.76 6.30; Si 1.98 -0.76 6.28; Si -3.70 0.97 -5.43; Ni 3.94 -1.35 -5.20; Si 3.91 0.98 5.32; Si -1.79 -0.78 -6.40; Si 2.02 -0.79 -6.38; Si 3.93 0.96 -5.41; Ni -1.81 1.55 6.50; Ni 2.00 1.54 6.50; Ni -1.79 1.53 -6.60; Ni 2.02 1.52 -6.60; Si 0.08 -2.51 7.06; Si 0.11 -2.53 -7.17; Si 0.10 2.07 7.77; Ni 0.09 -4.76 6.51; Ni 0.11 -4.77 -6.60; Si 0.11 2.06 -7.88; Si -1.81 3.79 7.08; Si 1.99 3.79 7.09; Si -1.79 3.79 -7.17; Si 2.00 3.77 -7.20; Si 0.08 5.55 6.31; Si 0.10 5.54 -6.41; Ni -1.82 -1.98 8.30; Ni 1.98 -1.97 8.28; Si -1.77 0.38 8.58; Ni -1.80 -1.98 -8.39; Si 2.04 0.38 8.57; Ni 2.00 -1.98 -8.38; Si -1.76 0.37 -8.68; Si -3.72 2.08 7.78; Si 2.05 0.37 -8.68; Si -3.70 2.07 -7.88; Si -1.81 -4.24 7.78; Si -1.79 -4.25 -7.88; Ni 0.08 4.34 8.30; Ni 0.09 4.33 -8.40; Si 0.07 -1.44 9.55; Ni 0.17 0.89 9.69; Si 0.08 -1.44 -9.65; Ni 0.17 0.89 -9.79; Si -3.74 -1.44 9.55; Ni -3.64 0.89 9.69; Si 3.87 -1.44 9.55; Si 0.14 -5.94 8.58; Si -3.73 -1.44 -9.65; Ni -3.64 0.89 -9.79; Si 3.88 -1.44 -9.65; Ni 3.97 0.89 9.69; Si 0.14 -5.94 -8.68; Ni 3.97 0.89 -9.79; Si -0.03 3.16 10.30; Si -0.03 3.16 -10.40; Si 1.88 -3.16 10.30; Si -1.93 -3.16 10.30; Si 1.88 -3.16 -10.40; Si -1.93 -3.16 -10.40; Si -0.50 -0.12 11.63; Si 1.44 1.38 11.63; Ni -0.05 -2.57 11.63; Si -2.37 1.38 11.63; Si 3.31 -0.12 11.63; Ni 1.85 3.74 11.63; Ni -1.95 3.74 11.63; Si -4.31 -0.12 11.63; Si -0.47 -4.93 11.63"}, "notes_on_the_results": {"doubts": ["A form that counts at the boundary moves three or more of the host's atoms by over 0.6 Å in this narrow cell, so its energy may depend on the coverage. "]}, "run_times": ["relaxations with the learned potential PET-MAD, which propose the guest's sites, 4 runs (96 to 126 atoms): 152 to 547 s each on 16 vCPUs (AMD EPYC, Intel Xeon).", "r²SCAN relaxation, 24 runs (96 to 127 atoms): 94 to 533 s each on 8 vCPUs (AMD EPYC, Intel Xeon).", "r²SCAN single point, with a search for lower electronic states, in the DFT code, 3 runs (96 to 97 atoms): 388 to 599 s each on 8 vCPUs (AMD EPYC).", "PBEsol stresses of the perfect crystal, for its lattice, in the DFT code (3 atoms): 6 s on 16 vCPUs (AMD EPYC).", "PBEsol single point, with a search for lower electronic states, in the DFT code, 2 runs (96 to 97 atoms): 231 to 238 s each on 8 vCPUs (AMD EPYC, Intel Xeon).", "RPBE stresses of the perfect crystal, for its lattice, in the DFT code (3 atoms): 6 s on 16 vCPUs (AMD EPYC).", "RPBE single point, with a search for lower electronic states, in the DFT code, 2 runs (96 to 97 atoms): 277 to 299 s each on 8 vCPUs (AMD EPYC).", "r²SCAN single point, with a search for lower electronic states, in the DFT code, 7 runs (126 to 127 atoms): 355 to 771 s each on 16 vCPUs (AMD EPYC, Intel Xeon).", "r²SCAN single point, with a search for lower electronic states, in the DFT code, 2 runs (127 atoms): 36 to 48 s each on one H100.", "PBEsol single point, with a search for lower electronic states, in the DFT code, 2 runs (127 atoms): 24 to 27 s each on one H100.", "PBEsol single point, with a search for lower electronic states, in the DFT code (126 atoms): 252 s on 16 vCPUs (AMD EPYC).", "RPBE single point, with a search for lower electronic states, in the DFT code, 2 runs (127 atoms): 26 to 32 s each on one H100.", "RPBE single point, with a search for lower electronic states, in the DFT code (126 atoms): 255 s on 16 vCPUs (AMD EPYC).", "r²SCAN single point, with a search for lower electronic states, in the DFT code (127 atoms): 50 s on one H200.", "PBEsol single point, with a search for lower electronic states, in the DFT code, 2 runs (126 to 127 atoms): 26 to 30 s each on one H200.", "RPBE single point, with a search for lower electronic states, in the DFT code, 2 runs (126 to 127 atoms): 26 to 29 s each on one H200."]}